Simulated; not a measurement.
{"formula": "Ca3Ni2Cu2P4", "space_group": "P-3m1", "property": "band gap", "method": {"name": "HSE06, without phonons or spin–orbit coupling", "program": "dft", "known_error": "In our tests HSE06 closed several narrow gaps, of up to 0.3 eV, and an optical one of 0.75 eV. A zero can also be false where the real crystal has a lower symmetry."}, "structure": {"cell": {"a": 3.881, "c": 14.601}, "sites": [["Ca", "1a", 0, 0, 0], ["Ca", "2c", 0, 0, 0.2816], ["Ni", "2d", "1/3", "2/3", 0.4448], ["Cu", "2d", "1/3", "2/3", 0.8577], ["P", "2d", "1/3", "2/3", 0.1383], ["P", "2d", "1/3", "2/3", 0.5935]], "relaxed_in": "r²SCAN", "starting_structure": "a calculated one from the Open Quantum Materials Database"}, "values": {"band_gap_eV": 0.0}, "ground_state": {"method": "r²SCAN", "program": "dft", "energy_above_hull_meV_per_atom": 50, "band_gap_eV": 0.0, "magnetic_order": "none"}, "run_times": {"this_property": ["HSE06 single point with band energies (11 atoms, 98 k-points, bands at 6 k-points): 35 s on 16 vCPUs (AMD EPYC)."]}}